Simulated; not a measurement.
{"formula": "Mn11Fe(PO4)12", "space_group": "Pm", "property": "magnetic ground state among collinear orders", "method": {"name": "r²SCAN+U (U = 1.7 eV on Mn and 2.5 eV on Fe)", "program": "dft", "known_error": "On oxides and halides with a U in our tests, it told rightly whether a magnet has a net moment or is an antiferromagnet in 158 of 184, missed measured ordered moments by 0.3 μB on average, and gave an order to 10 of 11 that really have none. Its competing phases and elements may have used any of our builds. Put on one zero, their energies agreed within 0.13 meV per atom in nine of ten, but about one magnetic run in fifty ended in another state."}, "notes": ["The moments are spins alone, and a site's is that within a sphere whose radius is about 0.4 of its atom's shortest bond.", "A label such as Mn1 counts that element's sites, in the structure's order.", "In our tests on oxides, the gap in r²SCAN with a U missed measured ones by 0.5 eV on average, and was about as often too wide as too narrow."], "caution": "Some of these results are doubtful; see the notes after them.", "structure": {"cell": {"a": 4.809, "b": 17.786, "c": 9.69, "beta": 90.12}, "sites": [["Mn", "1a", 0, 0, 0], ["Mn", "1a", 0.3321, 0, 0.4999], ["Mn", "1b", 0.5018, 0.5, 0.9286], ["Mn", "2c", 0.0023, 0.334, 0.9997], ["Mn", "2c", 0.3383, 0.3335, 0.4986], ["Mn", "2c", 0.5002, 0.1669, 0.9267], ["Mn", "2c", 0.8325, 0.1671, 0.4259], ["Fe", "1b", 0.8622, 0.5, 0.4373], ["P", "1a", 0.5173, 0, 0.8111], ["P", "1a", 0.8147, 0, 0.3107], ["P", "1b", 0.0254, 0.5, 0.1161], ["P", "1b", 0.316, 0.5, 0.6218], ["P", "2c", 0.0183, 0.167, 0.1156], ["P", "2c", 0.316, 0.1672, 0.6152], ["P", "2c", 0.5195, 0.3334, 0.8109], ["P", "2c", 0.817, 0.3349, 0.3113], ["O", "1a", 0.129, 0, 0.3358], ["O", "1a", 0.2033, 0, 0.8362], ["O", "1a", 0.565, 0, 0.6552], ["O", "1a", 0.7665, 0, 0.1548], ["O", "1b", 0.0761, 0.5, 0.2706], ["O", "1b", 0.2571, 0.5, 0.7764], ["O", "1b", 0.6257, 0.5, 0.5976], ["O", "1b", 0.7111, 0.5, 0.0903], ["O", "2c", 0.0667, 0.1671, 0.2716], ["O", "2c", 0.1319, 0.3344, 0.336], ["O", "2c", 0.1645, 0.0993, 0.0462], ["O", "2c", 0.165, 0.2344, 0.0461], ["O", "2c", 0.1705, 0.4324, 0.0454], ["O", "2c", 0.1648, 0.4332, 0.5486], ["O", "2c", 0.1689, 0.0997, 0.5452], ["O", "2c", 0.1698, 0.235, 0.5459], ["O", "2c", 0.2054, 0.3333, 0.8357], ["O", "2c", 0.268, 0.1668, 0.771], ["O", "2c", 0.5677, 0.3337, 0.6549], ["O", "2c", 0.6299, 0.1672, 0.5899], ["O", "2c", 0.6668, 0.4009, 0.8802], ["O", "2c", 0.6644, 0.0676, 0.8807], ["O", "2c", 0.666, 0.2657, 0.8802], ["O", "2c", 0.6685, 0.0676, 0.3803], ["O", "2c", 0.6709, 0.267, 0.3805], ["O", "2c", 0.704, 0.167, 0.0907], ["O", "2c", 0.6728, 0.4025, 0.3823], ["O", "2c", 0.7694, 0.3349, 0.1553]], "relaxed_in": "r²SCAN+U (U = 1.7 eV on Mn and 2.5 eV on Fe)", "starting_structure": "a calculated one from the Materials Project"}, "values": {"magnetic_order": "ferrimagnetic", "kind_of_order_is_decided_in_this_method": false, "net_moment_μB_per_formula_unit": 1.0, "magnetisation_T": 0.014, "site_moments_μB": {"Mn1": -3.3, "Mn2": -3.3, "Mn3": 3.3, "Mn4": -3.3, "Mn5": -3.29, "Mn6": 3.3, "Mn7": 3.3, "Fe": 3.97, "O5": 0.07, "O7": 0.08, "O14": 0.04, "O27": 0.05}, "list_of_orders": [{"order": "the ground state's order (spins opposed in all of the Fe–Mn5 pairs at 3.80 Å, all of the Mn5–Mn7 pairs at 3.86 Å, all of the Mn3–Mn4 pairs at 3.88 Å, all of the Mn1–Mn6 pairs at 3.89 Å, none of the Fe–Mn3 pairs at 5.08 Å and none of the Mn6–Mn7 pairs at 5.10 Å)", "energy_meV_per_magnetic_atom": -11.9}, {"order": "spins opposed in all of the Fe–Mn5 pairs at 3.80 Å, all of the Mn5–Mn7 pairs at 3.86 Å, all of the Mn3–Mn4 pairs at 3.88 Å, all of the Mn1–Mn6 pairs at 3.89 Å, none of the Fe–Mn3 pairs at 5.08 Å and all of the Mn6–Mn7 pairs at 5.10 Å", "energy_meV_per_magnetic_atom": -11.4}, {"order": "spins opposed in all of the Fe–Mn5 pairs at 3.80 Å, all of the Mn5–Mn7 pairs at 3.86 Å, all of the Mn3–Mn4 pairs at 3.88 Å, all of the Mn1–Mn6 pairs at 3.89 Å, all of the Fe–Mn3 pairs at 5.08 Å and all of the Mn6–Mn7 pairs at 5.10 Å", "energy_meV_per_magnetic_atom": -10.5}, {"order": "Fe opposed to Mn (spins opposed in all of the Fe–Mn5 pairs at 3.80 Å, none of the Mn5–Mn7 pairs at 3.86 Å, none of the Mn3–Mn4 pairs at 3.88 Å, none of the Mn1–Mn6 pairs at 3.89 Å, all of the Fe–Mn3 pairs at 5.08 Å and none of the Mn6–Mn7 pairs at 5.10 Å)", "energy_meV_per_magnetic_atom": -4.7}, {"order": "parallel spins", "energy_meV_per_magnetic_atom": 0}]}, "ground_state": {"method": "r²SCAN+U", "program": "dft", "energy_above_hull_meV_per_atom": 15}, "notes_on_the_results": {"notes": ["By their coarse meshes of k-points, the list's energies can be several meV off.", "The magnetic order is undecided, since the lowest states are too close to rank with confidence. One of them has opposed spins and no net moment, and the values are for another. Spins are opposed in all of the Fe–Mn5 pairs at 3.79 Å and in all of the Mn5–Mn7 pairs at 3.86 Å.", "This is the lowest state found from 54 collinear starts. The list's distances and energies, per Mn or Fe atom, are from rougher runs with fewer k-points, on the structure relaxed from parallel spins. With the two compared states relaxed and with the full k-points, this state lies 12.5 meV per Mn or Fe atom below parallel spins. The list leaves out further states, from −10.3 up.", "The electrons with a U may settle in several states, and this is the lowest that a search found in this cell."]}}